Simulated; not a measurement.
{"formula": "Li4PdGaO6", "space_group": "C2", "property": "magnetocrystalline anisotropy and orbital moments", "method": {"name": "r²SCAN with spin–orbit coupling, by second variation with a local stand-in for r²SCAN's exchange–correlation kernel in the spins' response", "program": "dft", "known_error": "On 20 ferromagnetic metals in our tests, given their measured structures and orders, it had the measured easy direction for 15 and the anisotropy constant within a factor of two for 10, but another order can reverse its sign."}, "notes": ["These values belong to the calculated collinear order, which may well not be the real one, and another order would have others.", "The finest k-mesh has 3,584 points, with 69 empty bands and a smearing of 0.1 eV.", "An element's sites are numbered as they come in the structure.", "The remaining notes are on the crystal's structure and ground state.", "Without a U, r²SCAN can turn an insulating oxide or halide with moments into a metal.", "r²SCAN can give a metal moments that are too large, or that the real one lacks, and can choose the wrong order."], "values": {"anisotropy_constant_MJ_per_m3": null}, "structure": {"cell": {"a": 5.069, "b": 8.794, "c": 5.03, "beta": 109.82}, "sites": [["Li", "2a", 0, 0, 0], ["Li", "2a", 0, 0.3169, 0], ["Li", "2a", 0, 0.6514, 0], ["Li", "2b", 0, 0.1575, 0.5], ["Pd", "2b", 0, 0.49, 0.5], ["Ga", "2b", 0, 0.8231, 0.5], ["O", "4c", 0.228, 0.6571, 0.7342], ["O", "4c", 0.2473, 0.8329, 0.2677], ["O", "4c", 0.2469, 0.4822, 0.2681]], "relaxed_in": "r²SCAN", "starting_structure": "a calculated one from the Open Quantum Materials Database"}, "ground_state": {"method": "r²SCAN", "program": "dft", "energy_above_hull_meV_per_atom": 48, "magnetic_order": "ferromagnetic"}, "notes_on_the_results": {"notes": ["None of the figures below is given as a value, since it is an oxide or a halide that comes out as a metal, which is often false and then spoils the anisotropy.", "Spin–orbit coupling is added to the collinear state by second variation. In r²SCAN the spin moments within atomic spheres are Pd 0.24, O1 0.09, O2 0.12, O3 0.13 μB. The net spin moment gives μ₀M = 0.11 T.", "The easiest direction comes out as b. Spins along [1 0 0.96] cost 0.362 meV per magnetic atom more, and along [−0.89 0 1], the hardest, 0.701. The barrier between the first two is K = 0.55 MJ/m³, to within about 0.15 from the k-points and their smearing.", "Orbital moments within atomic spheres, in second variation, with the spins along b and then along [1 0 0.96], and positive where parallel to the atom's spin: Pd 0.049 and 0.042; O1 0.007 and 0.003; O2 0.005 and 0.008; O3 0.003 and 0.002 μB.", "The remaining notes are on the crystal's structure and ground state.", "The ground state's Fermi level lies about 0.4 eV below a gap of about 2.0 eV, with 1 hole between them for every 12 atoms."]}, "run_times": {"this_property": ["r²SCAN single point with force-theorem magnetic anisotropy, 2 runs (12 atoms, 448 k-points, spin-polarised): 80 s and 3.4 min (3,584-point k-mesh for the non-self-consistent bands) on 16 vCPUs.", "pymatgen, Ewald sums of magnetic dipoles: 1 s on 4 vCPUs (Intel Xeon).", "Together these used 76 vCPU-minutes."]}}